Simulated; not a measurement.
{"formula": "BaCu2SnSeS3", "space_group": "P1", "property": "surface energy and band edges", "of": {"face": "(0 1 0)", "terminations": ["half a plane of Ba, with S at 0.90 Å beneath it as cut", "half a plane of Ba, with Se at 0.85 Å beneath it as cut"]}, "method": {"name": "r²SCAN+rVV10 on a slab, with HSE06 for the band edges that are marked so", "program": "dft", "known_error": "In our tests on ten faces, ionisation energies were on average 0.4 eV off in HSE06 and 0.8 in r²SCAN, and up to 1.1 and 1.7 too low (MgO), and seven faces' affinities 0.3 and 0.4 eV off on average, and up to 0.9 and 1.2; the surface energy is untested."}, "notes": ["The cut leaves half of one plane on each side, and a face that ends in a whole plane can have very different values.", "The cut breaks 8.7 Ba–S (3.26 to 3.34 Å) and 2.9 Ba–Se (3.28 to 3.29 Å) bonds per nm², for the two new faces together.", "The slab's two sides differ, so its energy and stress are their means, and any pair of numbers is in the order of the terminations.", "The slab is bare and stoichiometric. A learned potential (PET-OMat) chose its cut and starting positions, from which r²SCAN+rVV10 relaxed it, with its middle held. A reconstruction may have been missed.", "The values leave out spin–orbit coupling.", "The remaining notes are on the crystal's structure and ground state.", "r²SCAN+rVV10 puts Cu's and Ag's filled d levels too high, so such a compound's gap is typically 0.6 to 1.1 eV too narrow, and can close."], "caution": "The crystal's structure or ground state is in some doubt; see the notes after the results.", "structure": {"cell": {"a": 6.273, "b": 6.442, "c": 6.338, "alpha": 60.68, "beta": 60.45, "gamma": 79.04}, "sites": [["Ba", "1a", 0, 0, 0], ["Cu", "1a", 0.1981, 0.6132, 0.6552], ["Cu", "1a", 0.7738, 0.3732, 0.4918], ["Sn", "1a", 0.4936, 0.4932, 0.0094], ["Se", "1a", 0.4927, 0.8483, 0.5853], ["S", "1a", 0.1379, 0.4909, 0.4174], ["S", "1a", 0.5048, 0.1598, 0.9288], ["S", "1a", 0.8502, 0.4955, 0.0648]], "relaxed_in": "r²SCAN+rVV10", "starting_structure": "a calculated one from the Open Quantum Materials Database", "slab": {"atoms": 64, "thickness_A": 22.4, "surface_cell": {"a": 6.34, "b": 10.91, "gamma": 90.8}}}, "values": {"mean_surface_energy_J_per_m2": 0.56, "ionisation_energy_eV": [3.55, 3.62], "electron_affinity_eV": [2.43, 2.5], "ionisation_energy_hse06_eV": [4.06, 4.12], "electron_affinity_hse06_eV": [2.1, 2.15], "mean_tensile_surface_stress_averaged_over_directions_N_per_m": 0.4, "outer_atoms_move_out_from_slab_middle_A": [{"Ba": -0.45}, {"Ba": -0.48}]}, "ground_state": {"method": "r²SCAN+rVV10", "program": "dft", "energy_above_hull_meV_per_atom": 34, "magnetic_order": "none"}, "notes_on_the_results": {"notes": ["The remaining notes are on the crystal's structure and ground state.", "The crystal's relaxation moved far from the starting structure."]}, "run_times": {"this_property": ["The learned potential PET-OMat, first guess at the structure, which DFT may not use (8 atoms): 8 s on 4 vCPUs (Intel Xeon).", "The learned potential PET-OMat, screening and relaxations of candidate slabs, 3 runs (at most 128 atoms): from 67 s (1 face) to 2.9 min (13 faces) on 16 vCPUs (Intel Xeon), summing to 5.7 min.", "r²SCAN+rVV10 single point, 11 runs: from 7 s (16 atoms, 40 k-points) to 45 s (64 atoms, 8 k-points, cell with vacuum) on 16 vCPUs, summing to 4.8 min.", "r²SCAN+rVV10 single point, 4 runs: from 13 s (8 atoms, 72 k-points) to 47 s (24 atoms, 4 k-points, cell with vacuum) on 4 vCPUs, summing to 1.8 min.", "r²SCAN+rVV10 relaxation in a fixed cell, 6 runs (cell with vacuum): from 17 s (24 atoms, 9 k-points, 5 steps) to 76 s (64 atoms, 6 k-points, 6 steps) on 16 vCPUs, summing to 4.1 min.", "r²SCAN+rVV10 single point with band energies, 3 runs (cell with vacuum): from 54 s (40 atoms, 12 k-points, bands at 20 k-points) to 2.1 min (64 atoms, 8 k-points, bands at 17 k-points) on 16 vCPUs (AMD EPYC), summing to 4.2 min.", "r²SCAN+rVV10 single point with band energies, 2 runs (8 atoms, bands at 1 k-point): 16 s (48 k-points) and 30 s (5×5×5 k-mesh) on 4 vCPUs (Intel Xeon).", "HSE06 single point with band energies (8 atoms, 5×5×5 k-mesh, bands at 4 k-points): 37 s on 16 vCPUs (AMD EPYC).", "HSE06 single point, 3 runs (4 k-points, cell with vacuum): from 31 s (24 atoms) to 2.4 min (48 atoms) on 16 vCPUs, summing to 3.4 min.", "Together these used 6.3 vCPU-hours.", "These runs were for 3 cuts of its faces together."]}}